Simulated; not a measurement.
{"formula": "CaBiOsO6", "space_group": "P-31c", "property": "Bader charges", "method": {"name": "r²SCAN, with Bader's analysis of the density", "program": "our DFT code", "known_error": "In our tests on over 100 crystals, our DFT code's and VASP's mean charges of an element differed by 0.01 e in the median, and by about 0.3 e at most, in perchlorates, where our DFT code's match a calculation with all the electrons."}, "notes": ["A Bader charge is not an oxidation state: in a salt it's usually smaller, and in an alloy it also counts how the atoms share the space.", "Our own script averages the atoms' charges, and gives any maximum of the density on a bond between two like atoms of a non-metal or metalloid to those atoms.", "Electrons between the atoms, as in an electride, count as an atom's unless the density has a maximum there.", "The values leave out spin–orbit coupling.", "The remaining notes are on the crystal's structure and ground state.", "Without a U, r²SCAN can turn an insulating oxide or halide with moments into a metal.", "The magnetic orders were compared without spin–orbit coupling, which is strong on Os, and can change which is lowest.", "r²SCAN can give a metal moments that are too large, or that the real one lacks, and can choose the wrong order."], "structure": {"cell": {"a": 5.552, "c": 9.376}, "sites": [["Ca", "2b", 0, 0, 0], ["Bi", "2c", "1/3", "2/3", 0.25], ["Os", "2d", "2/3", "1/3", 0.25], ["O", "12i", 0.0493, 0.3828, 0.637]], "relaxed_in": "r²SCAN", "starting_structure": "a calculated one from the Alexandria database"}, "values": {"mean_charges_e": {"Ca": 1.66, "Bi": 2.16, "Os": 2.64, "O": -1.08}, "mean_basin_volumes_Å3": {"Ca": 12.4, "Bi": 16.6, "Os": 9.7, "O": 14.4}}, "ground_state": {"method": "r²SCAN", "program": "our DFT code", "energy_above_hull_meV_per_atom": 15, "magnetic_order": "ferromagnetic"}, "run_times": {"this_property": ["Our DFT code, r²SCAN single point with Bader charges (18 atoms, 360 k-points, spin-polarised): 36 s on 16 vCPUs (AMD EPYC)."]}}